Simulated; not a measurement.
{"series": "HCl* → Cl* + H* on IrSi(011)", "what_changes": "the layer that covers the face", "about": "These values are gathered from the members' own records, and the series may have further members that aren't given here. A pair of members is compared in the methods that have both. The methods disagree on it if two put it in opposite orders, each by more than any stated margin, and it's otherwise too close to tell if one is within that margin. Signs are counted likewise. A percentage is null where the mean size is within the margin. Agreement between methods doesn't show that they're right.", "quantities": [{"quantity": "the top above the free molecule, in eV", "methods_and_checks": ["Plane-wave PAW DFT. rev-vdW-DF2 made the structures and vibrations, from starts that learned potentials proposed, and r²SCAN+rVV10, optB88-vdW and RPBE are single points on those structures. optB88-vdW is close kin to rev-vdW-DF2, so their agreement shows little. RPBE has no dispersion, so it binds large fragments too weakly, to the slab and to each other. A star marks what is adsorbed. Energies are electronic, with no zero-point energy unless they say so. PET-MAD ran with D3 dispersion. A covered cell keeps its whole layer, and no barrier to getting through that is counted. Against 15 barriers of small molecules on Ru, Rh, Ir and NiAl, derived from measurements (three are those of functionals that match molecular beams, one of them RPBE), the mean absolute error was 0.41 eV (46% of the mean size) in rev-vdW-DF2, 0.50 (55%) in r²SCAN+rVV10, 0.35 (39%) in optB88-vdW and 0.16 (18%) in RPBE. On average rev-vdW-DF2 put the 7 from the gas 0.56 eV (77%) too low, the 5 splittings on the surface 0.29 eV (31%) too low and the 3 recombinations 0.28 eV (22%) too high. In rev-vdW-DF2, 29 differences between them of over 0.2 eV (0.87 on average) were 58% off, and 86% had the right sign. So rev-vdW-DF2 missed our pass mark (0.2 eV and 25%, with differences under 50% off and 85% right in sign). RPBE met it. Trends between faces are barely tested. No measured case had a halogen, a precursor or a large ligand, or was on Mo or a silicide. That check is of clean faces. Among spectators only two values were checked, water's binding among O on Ru and CO's barrier to burning among O on Rh (with 0.44 of a layer, against the measured 0.5), and the mean absolute error was 0.18 eV (20% of the mean size) in rev-vdW-DF2, 0.33 (37%) in r²SCAN+rVV10, 0.18 (21%) in optB88-vdW and 0.27 (30%) in RPBE. These are too few for a pass."], "members": [{"member": "none", "rev-vdW-DF2": -0.26, "r²SCAN+rVV10": -0.31, "optB88-vdW": -0.26, "RPBE": 0.22}, {"member": "OH*, 8 in the cell, or 5.1 a nm²", "note": "Its own record lists doubts.", "rev-vdW-DF2": -0.3, "r²SCAN+rVV10": -0.36, "optB88-vdW": -0.34, "RPBE": 0.31}, {"member": "Cl*, 14 in the cell, or 8.9 a nm²", "note": "Its own record lists doubts.", "rev-vdW-DF2": -0.02, "r²SCAN+rVV10": -0.16, "optB88-vdW": 0.08, "RPBE": 0.93}, {"member": "P*, 16 in the cell, or 10.2 a nm²", "note": "Its own record lists doubts.", "rev-vdW-DF2": 0.26, "r²SCAN+rVV10": 0.32, "optB88-vdW": 0.2, "RPBE": 0.76}, {"member": "F*, 20 in the cell, or 12.7 a nm²", "note": "On the lowest proposed path DFT couldn't converge this step's saddle, so the barrier is only an estimate, which may be too high or too low. Its own record lists doubts. ", "rev-vdW-DF2": -0.18, "r²SCAN+rVV10": -0.56, "optB88-vdW": -0.01, "RPBE": 0.68}], "agreement": {"margin": 0.05, "all methods but RPBE": {"on_each_member's_sign": {"agree": 3, "disagree": 1, "too_close_to_tell": 1}, "on_each_pair's_order": {"agree": 7, "disagree": 2, "too_close_to_tell": 1}}, "all methods": {"on_each_member's_sign": {"agree": 1, "disagree": 4}, "on_each_pair's_order": {"agree": 6, "disagree": 4}}, "r²SCAN+rVV10 against rev-vdW-DF2": {"on_each_member's_sign": {"agree": 4, "disagree": 0, "too_close_to_tell": 1}, "on_each_pair's_order": {"agree": 7, "disagree": 2, "too_close_to_tell": 1}, "mean_difference": -0.114, "mean_absolute_difference_as_percent_of_the_mean_size": 67.6, "mean_absolute_difference_in_changes_between_members_as_percent_of_their_mean_size": 71.3}, "optB88-vdW against rev-vdW-DF2": {"on_each_member's_sign": {"agree": 3, "disagree": 0, "too_close_to_tell": 2}, "on_each_pair's_order": {"agree": 9, "disagree": 0, "too_close_to_tell": 1}, "mean_difference": 0.034, "mean_absolute_difference_as_percent_of_the_mean_size": 36.3, "mean_absolute_difference_in_changes_between_members_as_percent_of_their_mean_size": 44.1}, "RPBE against rev-vdW-DF2": {"on_each_member's_sign": {"agree": 1, "disagree": 3, "too_close_to_tell": 1}, "on_each_pair's_order": {"agree": 8, "disagree": 1, "too_close_to_tell": 1}, "mean_difference": 0.68, "mean_absolute_difference_as_percent_of_the_mean_size": 333.3, "mean_absolute_difference_in_changes_between_members_as_percent_of_their_mean_size": 95.6}}}]}